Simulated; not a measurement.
{"formula": "CaTiSiO5", "space_group": "C2/c", "property": "doping limits", "method": {"name": "r²SCAN supercells of the charged native defects, at one k-point, corrected for their size, and set against HSE06's band edges", "program": "VASP 6.6.1, with our DFT code for the band edges and the permittivity, and pydefect 0.10.1 for the correction", "known_error": "Where two crystals' limits differed by 0.75 eV or more, the one with the lower value had reached the higher measured carrier density in 26 of 26 p-type pairs, mostly against three oxides, and 36 of 47 n-type ones, and in wide gaps the limits can be too hopeful by 0.7 eV or more."}, "notes": ["The limits are from vacancies of Ca, Ti, Si and O; the vacancy of a whole SiO₄ ion; interstitial Ca, Ti, Si and O; the antisites O on Ca, O on Ti, O on Si, Ca on O, Ti on O, Ti on Ca, Si on O, Si on Ca and Ca on Ti. Net charges are in brackets, with any spin. With its electrons paired, each is taken at its usual charges, or, if it has none, at growing charges of both signs, up to one that is too great for it, and beyond 4 only as far as its ions' full charges lead. Unpaired electrons are tried where one of those states has a level for them. A listed state needn't be the defect's stable one anywhere in the gap, and at a high charge may include carriers that the host traps beside it. No molecular ion was calculated as an interstitial. The supercell has 80 atoms, and its images lie 9.9 Å apart. There, at one mean-value k-point, away from Γ, VASP relaxed 146 defect structures with PBEsol, and then, with r²SCAN, each defect's best at each charge that it held. A relaxation stops, often at its first step in the second functional, once it is predicted to gain under 4 meV more in the first or 8 meV in the second, and that gain is counted. One that runs out of steps may have up to 50 meV left. The size correction (after Kumagai and Oba) uses a static permittivity of 13 to 191 by axis.", "A limit is the Fermi level at which the first of these native defects costs nothing, and says nothing of whether a dopant dissolves or is shallow.", "Aligned by the mean electrostatic potential, HSE06's valence-band top lies 0.75 eV below r²SCAN's, and its conduction-band bottom 0.48 eV above r²SCAN's, whose gap is 3.46 eV with the supercell's settings. HSE06 can make a gap this wide too narrow, and both limits too hopeful. In our tests the limits were up to 0.7 eV too hopeful in main-group oxides and nitrides, and the gaps fell shortest in salts, while those of titanates and a tantalate were about right. The chemical potentials are bounded by the crystal's competing phases, calculated in our DFT code with r²SCAN at 0 K, and by O₂ at 1000 K and 1 bar, with free energies from CODATA and the NIST-JANAF tables. Any lower form of its own formula is ignored.", "The remaining notes are on the crystal's structure and ground state.", "A measured crystal that otherwise matches it is reported with a distortion to a lower symmetry, which the calculated one lacks.", "In a wide-gap oxide of Ti, V, Nb, Ta, Mo or W, the gap in r²SCAN is typically 0 to 15% below the measured edge of absorption, by our tests."], "caution": "Some of these results are doubtful; see the notes after them.", "values": {"host_band_gap_eV": 4.69, "p_type_limit_above_valence_band_eV": 1.77, "n_type_limit_below_conduction_band_eV": -0.25, "growth_for_these_limits": "the best for each doping", "are_only_lower_bounds": true}, "structure": {"cell": {"a": 6.574, "b": 8.697, "c": 7.038, "beta": 113.81}, "sites": [["Ca", "4e", 0, 0.3296, 0.25], ["Ti", "4a", 0, 0, 0], ["Si", "4e", 0, 0.681, 0.25], ["O", "4e", 0, 0.0702, 0.25], ["O", "8f", 0.1013, 0.2125, 0.6169], ["O", "8f", 0.1853, 0.4352, 0.9102]], "relaxed_in": "r²SCAN", "starting_structure": "a calculated one from the Materials Project"}, "ground_state": {"method": "r²SCAN", "program": "our DFT code", "energy_above_hull_meV_per_atom": 0, "magnetic_order": "none"}, "notes_on_the_results": {"notes": ["p-type limit: 1.77 eV, counted from the valence-band top into the gap. With the Fermi level there, the O vacancy (2+) costs nothing. This is in the growth that favours p-type doping most, with chemical potentials, counted from the elements at 0 K, of −5.93 eV for Ca, −8.00 eV for Ti, −7.15 eV for Si and −1.10 eV for O, in equilibrium with O₂ gas at 1000 K and 1 bar, solid CaSiO₃ from the Materials Project and solid CaTiO₃ from the Materials Project.", "In that growth, with the Fermi level at the valence-band top, the formation energies, in the order in which the donors would pin it, are −3.54 eV for the O vacancy (2+), −6.17 eV for the SiO₄ vacancy (4+), −8.77 eV for Ti on O (6+), −7.00 eV for the SiO₄ vacancy (5+, spin 1/2), −5.02 eV for Ca on O (4+), −6.86 eV for Si on O (6+), −4.38 eV for interstitial Ti (4+), −5.37 eV for Ti on O (5+, spin 1/2), −2.13 eV for Ti on Ca (2+), −4.01 eV for interstitial Si (4+), −2.73 eV for interstitial Ca (3+, spin 1/2), −1.81 eV for interstitial Ca (2+), −2.87 eV for Si on O (5+, spin 1/2), −1.56 eV for interstitial Ti (3+, spin 1/2), −1.04 eV for Si on Ca (2+), −1.59 eV for Ti on O (4+), −0.18 eV for Si on O (4+), 0.09 eV for Ca on O (3+, spin 1/2), 2.43 eV for O on Si (3+, spin 1/2), 3.45 eV for O on Ti (4+), 0.98 eV for Ti on Ca (+, spin 1/2), 2.95 eV for Ti on O (3+, spin 1/2), 3.63 eV for Si on O (3+, spin 1/2), 4.00 eV for O on Ti (3+, spin 1/2), 3.15 eV for Ca on O (2+), 3.53 eV for O on Si (2+), 6.32 eV for Ti on O (2+, spin 1), 6.44 eV for O on Ti (2+, spin 1), 7.02 eV for Si on O (2+), 4.04 eV for O on Ca (+, spin 1/2), 4.78 eV for O on Si (+, spin 1/2), 7.53 eV for O on Ti (+, spin 1/2), 10.48 eV for Ti on O (+, spin 1/2) and 11.05 eV for Si on O (+, spin 1/2). Around the O vacancy (2+), its 2 nearest Ti (at first 1.86 Å away) move about 0.2 Å outwards, and its nearest Ca (at first 2.26 Å away) moves about 0.05 Å outwards.", "n-type limit: −0.25 eV, counted from the conduction-band bottom into the gap, and so inside the band. Only with the Fermi level there would the Ca vacancy (2−) cost nothing. In a gap this wide, the error in that edge leaves it open whether n-type doping is hindered. This is in the growth that favours n-type doping most, with chemical potentials, counted from the elements at 0 K, of −2.91 eV for Ca, −1.50 eV for Ti, −0.80 eV for Si and −4.27 eV for O, in equilibrium with solid CaTiO₃ from the Materials Project, solid Ti₂O₃ from the Materials Project and solid Ca₃Ti₂Si₃O₁₂ from the Materials Project.", "In that growth, with the Fermi level at the conduction-band bottom, the formation energies, in the order in which the acceptors would pin it, are 0.50 eV for the Ca vacancy (2−), 1.37 eV for the Si vacancy (4−), 1.45 eV for Ca on Ti (2−), 3.06 eV for the Ti vacancy (4−), 2.26 eV for interstitial O (2−), 4.10 eV for the Si vacancy (3−, spin 1/2), 6.67 eV for O on Si (4−), 6.05 eV for the Ti vacancy (3−, spin 1/2), 9.13 eV for O on Ti (4−), 5.36 eV for Si on O (2−), 8.96 eV for O on Si (3−, spin 1/2), 6.43 eV for O on Ca (2−), 10.47 eV for O on Ti (3−, spin 1/2), 4.11 eV for the Ca vacancy (−, spin 1/2), 5.07 eV for Ca on Ti (−, spin 1/2), 5.10 eV for interstitial O (−, spin 1/2), 11.33 eV for O on Si (2−), 5.67 eV for Si on O (−, spin 1/2), 12.93 eV for O on Ti (2−), 8.61 eV for O on Ca (−, spin 1/2), 13.57 eV for O on Si (−, spin 1/2) and 15.22 eV for O on Ti (−, spin 1/2). For O on Ti (6−) and O on Si (6−) there is only a rough estimate from PBEsol, by which each would pin the Fermi level later. Around the Ca vacancy (2−), its 7 nearest O (at first 2.26 to 2.60 Å away) move about 0.1 Å outwards.", "O on Ca (2+) and O on Si (4+) are left out, since each doesn't hold that charge here, and takes electrons from the valence band or from distant atoms. O on Ca (4−), O on Ca (3−), Ca on O (2−), Ca on O (−), Ti on O (2−), Ti on O (−), Si on O (4−) and Si on O (3−) are left out, since each doesn't hold that charge here, and gives electrons to the conduction band or to distant atoms. Whether a defect holds a charge was tested only in PBEsol or r²SCAN, so a state that is left out might be held with the Fermi level between r²SCAN's band edge and HSE06's. The n-type limit lies beyond r²SCAN's own band edge, so such a state could pin the Fermi level sooner. Ti on Si wasn't calculated, being neutral at the ions' usual charges. But such an added ion may take another charge, so a limit may be too hopeful. One of the runs for O on Ca (4−) gave no usable energy, so a cheaper form may have been missed.", "A self-trapped electron in the perfect crystal, which isn't counted here, costs nothing with the Fermi level 0.60 eV below the conduction-band bottom, so by this method it pins the Fermi level there first."]}, "run_times": {"this_property": ["Our DFT code, r²SCAN single point (16 atoms, 48 k-points): 8 s on 4 vCPUs (AMD EPYC).", "Our DFT code, HSE06 single point with band energies (16 atoms, 30 k-points, bands at 5 k-points): 61 s on 16 vCPUs (AMD EPYC).", "Our DFT code, r²SCAN single point with band energies (16 atoms, 120 k-points, bands at 4 k-points): 12 s on 4 vCPUs (AMD EPYC).", "Our DFT code, r²SCAN DFPT Γ-point phonons, permittivity and Born charges with their ground state (16 atoms, 48 k-points, further k-points of its own for the field's response): 27 s on 16 vCPUs (AMD EPYC).", "Our DFT code, r²SCAN DFPT Γ-point phonons with their ground state (16 atoms, 245 k-points): 56 s on 16 vCPUs (AMD EPYC).", "pydefect, finite-size charge corrections, 206 runs: 2 to 5 s each on 4 vCPUs, summing to 13 min.", "Its runs, timed or not, include those on the perfect crystal, and any on an element, but not those behind its hull of competing phases."]}}